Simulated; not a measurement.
{"formula": "Cu2GeSeS2", "space_group": "Imm2", "property": "surface energy and work function", "of": {"face": "(0 1 0)", "termination": "Cu, with S at 0.10 Å beneath it as cut"}, "method": {"name": "r²SCAN on a slab", "program": "dft", "known_error": "In our r²SCAN tests, work functions were 0.2 eV too low on average and up to 0.7 (37 faces of 16 crystals), and five elements' mean surface energies within 21% of measurement; compounds' are untested."}, "notes": ["The surface stress is rough: in our test on one face of a metal, it went from 0.8 to 1.9 N/m with the mesh and the thickness.", "The cut breaks 9.7 Cu–S (2.28 Å) bonds per nm², for the two new faces together.", "The slab is bare and stoichiometric. A learned potential (PET-OMat) chose its cut and starting positions, from which r²SCAN relaxed it. A reconstruction may have been missed, and no other thickness was tried.", "The remaining notes are on the crystal's structure and ground state.", "r²SCAN puts Cu's and Ag's filled d levels too high, so such a compound's gap is typically 0.6 to 1.1 eV too narrow, and can close."], "values": {"surface_energy_J_per_m2": 0.41, "work_function_eV": 4.64, "tensile_surface_stress_averaged_over_directions_N_per_m": -0.7, "outer_atoms_move_out_from_slab_middle_A": {"Cu": -0.52}}, "structure": {"cell": {"a": 3.83, "b": 11.264, "c": 5.378}, "sites": [["Cu", "4d", 0, 0.323, 0], ["Ge", "2a", 0, 0, 0.057], ["Se", "2b", 0, 0.5, 0.2689], ["S", "4d", 0, 0.1684, 0.2734]], "relaxed_in": "r²SCAN", "starting_structure": "a calculated one, made by putting other elements into a structure from the Materials Project or the Crystallography Open Database and relaxing it with the learned potential PET-OMat", "slab": {"atoms": 18, "thickness_A": 16.9, "surface_cell": {"a": 3.83, "b": 5.38, "gamma": 90.0}}}, "ground_state": {"method": "r²SCAN", "program": "dft", "energy_above_hull_meV_per_atom": 2, "magnetic_order": "none"}, "run_times": {"this_property": ["The learned potential PET-OMat, first guess at the structure, which DFT may not use (6 atoms): 9 s on 4 vCPUs (AMD EPYC).", "The learned potential PET-OMat, screening and relaxations of candidate slabs, 3 runs (at most 112 atoms): from 29 s (1 face) to 3.1 min (14 faces) on 16 vCPUs (AMD EPYC), summing to 4.6 min.", "r²SCAN relaxation in a fixed cell, 2 runs (cell with vacuum): 88 s (18 atoms, 70 k-points, 5 steps) and 3.8 min (30 atoms, 36 k-points, 6 steps) on 4 vCPUs.", "r²SCAN relaxation in a fixed cell (36 atoms, 30 k-points, cell with vacuum, 6 steps): 77 s on 16 vCPUs (AMD EPYC).", "r²SCAN single point, 3 runs: from 70 s (6 atoms, 1,701 k-points) to 2.9 min (6 atoms, 1,980 k-points) on 4 vCPUs (Intel Xeon), summing to 5.6 min.", "r²SCAN single point (36 atoms, 72 k-points, cell with vacuum): 1.8 min on 16 vCPUs (AMD EPYC).", "r²SCAN single point, 2 runs: 5 s (30 atoms, 81 k-points, cell with vacuum) and 6 s (12 atoms, 1,008 k-points) on one H100 GPU.", "r²SCAN single point with band energies (36 atoms, 72 k-points, bands at 20 k-points, cell with vacuum): 2.2 min on 16 vCPUs (AMD EPYC).", "Together these used 3.4 vCPU-hours and 11 s of an H100.", "These runs were for 3 cuts of its faces together."]}}